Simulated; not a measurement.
{"series": "the vacancy at site 129 in a stack of monoclinic HfO₂(001) on amorphous SiO₂, and in stacks of the same bonding, by the share of Zr among Hf and Zr", "what_changes": "the share of Zr among Hf and Zr", "about": "These values are gathered from the members' own records, and the series may have further members that aren't given here. A pair of members is compared in the methods that have both. The methods disagree on it if two put it in opposite orders, each by more than any stated margin, and it's otherwise too close to tell if one is within that margin. Signs are counted likewise. A percentage is null where the mean size is within the margin. Agreement between methods doesn't show that they're right.", "quantities": [{"quantity": "the level +2/+1, in eV over the valence edge that each member names", "methods_and_checks": ["Plane-wave PAW DFT, with waves that fade out about a cutoff of 510 eV and end at 561, the one k-point (¼, ¼, ¼) and 0.01 eV of Gaussian smearing. The meta-GGA r²SCAN and the screened hybrid HSE06 each relaxed all the atoms, at a fixed lattice. Each cell is a periodic stack of 200 to 350 atoms or so, and a charge's images are corrected for in a model of layered dielectrics. Each charge has the lowest form that a search found near that site with the charge kept at the defect. Where a level lies outside the stack's gap, one of its charges is only metastable, and may lie several eV over a form that gives its carrier to the bands. A layer's band edges are calculated apart, in the same functional on a k-mesh, and lined up by the potential at its inner atoms. They are the bulk material's, and lack a thin layer's confinement, though a monolayer's are those of the lone sheet. A crystal's have r²SCAN's shift from spin–orbit coupling, which nothing else has, and a glass's lie in the tails of its bands. Against 10 measured levels of dangling bonds at Si and SiC under SiO₂, HSE06 was 0.58 eV off on average (28% of the gap). That failed our check, as it did no better between like cases than predicting no change. On Si its +1/0 levels were on average 0.31 eV too low (28%), and its 0/−1 levels 0.13 eV too high (12%). On SiC those of a C adatom over a second-layer C, which may not be the measured centre, were 2.01 eV too high (62%). Against 46 measured levels of main-group defects in bulk crystals, placed in the middle of such stacks' channels, HSE06 gave a value for 43, and was 0.13 eV off on average (7% of the gap). That missed our marks, but beat predicting no change between like cases. Against 24 measured levels of transition metals placed likewise, HSE06 was 0.18 eV off on average (13% of the gap). That passed our check. Against 9 measured levels in insulators, which are less surely assigned, HSE06 gave a value for 7, and was 0.54 eV off on average (8% of the insulator's calculated gap), mostly too low. That missed our marks, but beat predicting no change between like cases. Against 36 measured valence offsets at insulators, HSE06 was 0.73 eV off on average (36% of their size), mostly too low. That missed our marks, but beat predicting no change between like cases. HSE06's isotropic hyperfine couplings were a median of 22% from 9 measured ones. That missed our marks, but beat predicting no change between like cases."], "members": [{"member": "0%: a vacancy of O, 1.5 Å into the monoclinic HfO₂ from interface 1, monoclinic HfO₂(001) under amorphous SiO₂ (at O129, which was bonded to three Hf), from the valence edge of monoclinic HfO₂", "HSE06": 3.39, "HISS": 3.93, "TASK": 3.09, "r²SCAN": 2.59}, {"member": "100%: a vacancy of O, 1.5 Å into the monoclinic ZrO₂ from interface 1, monoclinic ZrO₂(001) under amorphous SiO₂ (at O129, which was bonded to three Zr), from the valence edge of monoclinic ZrO₂", "note": "In HSE06 these atoms have left their sites in the clean stack, by up to 1.8 Å: in charge +2, Zr47. The energies and levels of such a charge include that rearrangement. In charge +2 the atoms ended in different forms in HSE06 and r²SCAN, so part of their difference is one of structure.", "HSE06": 3.52, "HISS": 4.15, "TASK": 2.8, "r²SCAN": 2.66}], "agreement": {"margin": 0.05, "HISS against HSE06": {"on_each_member's_sign": {"agree": 2, "disagree": 0}, "on_each_pair's_order": {"agree": 1, "disagree": 0}, "mean_difference": 0.585, "mean_absolute_difference_as_percent_of_the_mean_size": 16.9, "mean_absolute_difference_in_changes_between_members_as_percent_of_their_mean_size": 69.2}, "TASK against HSE06": {"on_each_member's_sign": {"agree": 2, "disagree": 0}, "on_each_pair's_order": {"agree": 0, "disagree": 1}, "mean_difference": -0.51, "mean_absolute_difference_as_percent_of_the_mean_size": 14.8, "mean_absolute_difference_in_changes_between_members_as_percent_of_their_mean_size": 323.1}, "r²SCAN against HSE06": {"on_each_member's_sign": {"agree": 2, "disagree": 0}, "on_each_pair's_order": {"agree": 1, "disagree": 0}, "mean_difference": -0.83, "mean_absolute_difference_as_percent_of_the_mean_size": 24.0, "mean_absolute_difference_in_changes_between_members_as_percent_of_their_mean_size": 46.2}}}, {"quantity": "the level +1/0, in eV over the valence edge that each member names", "methods_and_checks": ["Plane-wave PAW DFT, with waves that fade out about a cutoff of 510 eV and end at 561, the one k-point (¼, ¼, ¼) and 0.01 eV of Gaussian smearing. The meta-GGA r²SCAN and the screened hybrid HSE06 each relaxed all the atoms, at a fixed lattice. Each cell is a periodic stack of 200 to 350 atoms or so, and a charge's images are corrected for in a model of layered dielectrics. Each charge has the lowest form that a search found near that site with the charge kept at the defect. Where a level lies outside the stack's gap, one of its charges is only metastable, and may lie several eV over a form that gives its carrier to the bands. A layer's band edges are calculated apart, in the same functional on a k-mesh, and lined up by the potential at its inner atoms. They are the bulk material's, and lack a thin layer's confinement, though a monolayer's are those of the lone sheet. A crystal's have r²SCAN's shift from spin–orbit coupling, which nothing else has, and a glass's lie in the tails of its bands. Against 10 measured levels of dangling bonds at Si and SiC under SiO₂, HSE06 was 0.58 eV off on average (28% of the gap). That failed our check, as it did no better between like cases than predicting no change. On Si its +1/0 levels were on average 0.31 eV too low (28%), and its 0/−1 levels 0.13 eV too high (12%). On SiC those of a C adatom over a second-layer C, which may not be the measured centre, were 2.01 eV too high (62%). Against 46 measured levels of main-group defects in bulk crystals, placed in the middle of such stacks' channels, HSE06 gave a value for 43, and was 0.13 eV off on average (7% of the gap). That missed our marks, but beat predicting no change between like cases. Against 24 measured levels of transition metals placed likewise, HSE06 was 0.18 eV off on average (13% of the gap). That passed our check. Against 9 measured levels in insulators, which are less surely assigned, HSE06 gave a value for 7, and was 0.54 eV off on average (8% of the insulator's calculated gap), mostly too low. That missed our marks, but beat predicting no change between like cases. Against 36 measured valence offsets at insulators, HSE06 was 0.73 eV off on average (36% of their size), mostly too low. That missed our marks, but beat predicting no change between like cases. HSE06's isotropic hyperfine couplings were a median of 22% from 9 measured ones. That missed our marks, but beat predicting no change between like cases."], "members": [{"member": "0%: a vacancy of O, 1.5 Å into the monoclinic HfO₂ from interface 1, monoclinic HfO₂(001) under amorphous SiO₂ (at O129, which was bonded to three Hf), from the valence edge of monoclinic HfO₂", "HSE06": 3.98, "HISS": 4.61, "TASK": 3.77, "r²SCAN": 3.27}, {"member": "100%: a vacancy of O, 1.5 Å into the monoclinic ZrO₂ from interface 1, monoclinic ZrO₂(001) under amorphous SiO₂ (at O129, which was bonded to three Zr), from the valence edge of monoclinic ZrO₂", "note": "In HSE06 these atoms have left their sites in the clean stack, by up to 1.8 Å: in charge +2, Zr47. The energies and levels of such a charge include that rearrangement. In charge +2 the atoms ended in different forms in HSE06 and r²SCAN, so part of their difference is one of structure.", "HSE06": 4.01, "HISS": 4.63, "TASK": 3.77, "r²SCAN": 3.3}], "agreement": {"margin": 0.05, "HISS against HSE06": {"on_each_member's_sign": {"agree": 2, "disagree": 0}, "on_each_pair's_order": {"agree": 0, "disagree": 0, "too_close_to_tell": 1}, "mean_difference": 0.625, "mean_absolute_difference_as_percent_of_the_mean_size": 15.6, "mean_absolute_difference_in_changes_between_members_as_percent_of_their_mean_size": null}, "TASK against HSE06": {"on_each_member's_sign": {"agree": 2, "disagree": 0}, "on_each_pair's_order": {"agree": 0, "disagree": 0, "too_close_to_tell": 1}, "mean_difference": -0.225, "mean_absolute_difference_as_percent_of_the_mean_size": 5.6, "mean_absolute_difference_in_changes_between_members_as_percent_of_their_mean_size": null}, "r²SCAN against HSE06": {"on_each_member's_sign": {"agree": 2, "disagree": 0}, "on_each_pair's_order": {"agree": 0, "disagree": 0, "too_close_to_tell": 1}, "mean_difference": -0.71, "mean_absolute_difference_as_percent_of_the_mean_size": 17.8, "mean_absolute_difference_in_changes_between_members_as_percent_of_their_mean_size": null}}}, {"quantity": "the level 0/−1, in eV over the valence edge that each member names", "methods_and_checks": ["Plane-wave PAW DFT, with waves that fade out about a cutoff of 510 eV and end at 561, the one k-point (¼, ¼, ¼) and 0.01 eV of Gaussian smearing. The meta-GGA r²SCAN and the screened hybrid HSE06 each relaxed all the atoms, at a fixed lattice. Each cell is a periodic stack of 200 to 350 atoms or so, and a charge's images are corrected for in a model of layered dielectrics. Each charge has the lowest form that a search found near that site with the charge kept at the defect. Where a level lies outside the stack's gap, one of its charges is only metastable, and may lie several eV over a form that gives its carrier to the bands. A layer's band edges are calculated apart, in the same functional on a k-mesh, and lined up by the potential at its inner atoms. They are the bulk material's, and lack a thin layer's confinement, though a monolayer's are those of the lone sheet. A crystal's have r²SCAN's shift from spin–orbit coupling, which nothing else has, and a glass's lie in the tails of its bands. Against 10 measured levels of dangling bonds at Si and SiC under SiO₂, HSE06 was 0.58 eV off on average (28% of the gap). That failed our check, as it did no better between like cases than predicting no change. On Si its +1/0 levels were on average 0.31 eV too low (28%), and its 0/−1 levels 0.13 eV too high (12%). On SiC those of a C adatom over a second-layer C, which may not be the measured centre, were 2.01 eV too high (62%). Against 46 measured levels of main-group defects in bulk crystals, placed in the middle of such stacks' channels, HSE06 gave a value for 43, and was 0.13 eV off on average (7% of the gap). That missed our marks, but beat predicting no change between like cases. Against 24 measured levels of transition metals placed likewise, HSE06 was 0.18 eV off on average (13% of the gap). That passed our check. Against 9 measured levels in insulators, which are less surely assigned, HSE06 gave a value for 7, and was 0.54 eV off on average (8% of the insulator's calculated gap), mostly too low. That missed our marks, but beat predicting no change between like cases. Against 36 measured valence offsets at insulators, HSE06 was 0.73 eV off on average (36% of their size), mostly too low. That missed our marks, but beat predicting no change between like cases. HSE06's isotropic hyperfine couplings were a median of 22% from 9 measured ones. That missed our marks, but beat predicting no change between like cases."], "members": [{"member": "0%: a vacancy of O, 1.5 Å into the monoclinic HfO₂ from interface 1, monoclinic HfO₂(001) under amorphous SiO₂ (at O129, which was bonded to three Hf), from the valence edge of monoclinic HfO₂", "HSE06": 5.43, "HISS": 6.09, "TASK": 5.03, "r²SCAN": 4.62}, {"member": "100%: a vacancy of O, 1.5 Å into the monoclinic ZrO₂ from interface 1, monoclinic ZrO₂(001) under amorphous SiO₂ (at O129, which was bonded to three Zr), from the valence edge of monoclinic ZrO₂", "note": "In HSE06 these atoms have left their sites in the clean stack, by up to 1.8 Å: in charge +2, Zr47. The energies and levels of such a charge include that rearrangement. In charge +2 the atoms ended in different forms in HSE06 and r²SCAN, so part of their difference is one of structure.", "HSE06": 4.9, "HISS": 5.51, "TASK": 4.57, "r²SCAN": 4.17}], "agreement": {"margin": 0.05, "HISS against HSE06": {"on_each_member's_sign": {"agree": 2, "disagree": 0}, "on_each_pair's_order": {"agree": 1, "disagree": 0}, "mean_difference": 0.635, "mean_absolute_difference_as_percent_of_the_mean_size": 12.3, "mean_absolute_difference_in_changes_between_members_as_percent_of_their_mean_size": 9.4}, "TASK against HSE06": {"on_each_member's_sign": {"agree": 2, "disagree": 0}, "on_each_pair's_order": {"agree": 1, "disagree": 0}, "mean_difference": -0.365, "mean_absolute_difference_as_percent_of_the_mean_size": 7.1, "mean_absolute_difference_in_changes_between_members_as_percent_of_their_mean_size": 13.2}, "r²SCAN against HSE06": {"on_each_member's_sign": {"agree": 2, "disagree": 0}, "on_each_pair's_order": {"agree": 1, "disagree": 0}, "mean_difference": -0.77, "mean_absolute_difference_as_percent_of_the_mean_size": 14.9, "mean_absolute_difference_in_changes_between_members_as_percent_of_their_mean_size": 15.1}}}, {"quantity": "the level −1/−2, in eV over the valence edge that each member names", "methods_and_checks": ["Plane-wave PAW DFT, with waves that fade out about a cutoff of 510 eV and end at 561, the one k-point (¼, ¼, ¼) and 0.01 eV of Gaussian smearing. The meta-GGA r²SCAN and the screened hybrid HSE06 each relaxed all the atoms, at a fixed lattice. Each cell is a periodic stack of 200 to 350 atoms or so, and a charge's images are corrected for in a model of layered dielectrics. Each charge has the lowest form that a search found near that site with the charge kept at the defect. Where a level lies outside the stack's gap, one of its charges is only metastable, and may lie several eV over a form that gives its carrier to the bands. A layer's band edges are calculated apart, in the same functional on a k-mesh, and lined up by the potential at its inner atoms. They are the bulk material's, and lack a thin layer's confinement, though a monolayer's are those of the lone sheet. A crystal's have r²SCAN's shift from spin–orbit coupling, which nothing else has, and a glass's lie in the tails of its bands. Against 10 measured levels of dangling bonds at Si and SiC under SiO₂, HSE06 was 0.58 eV off on average (28% of the gap). That failed our check, as it did no better between like cases than predicting no change. On Si its +1/0 levels were on average 0.31 eV too low (28%), and its 0/−1 levels 0.13 eV too high (12%). On SiC those of a C adatom over a second-layer C, which may not be the measured centre, were 2.01 eV too high (62%). Against 46 measured levels of main-group defects in bulk crystals, placed in the middle of such stacks' channels, HSE06 gave a value for 43, and was 0.13 eV off on average (7% of the gap). That missed our marks, but beat predicting no change between like cases. Against 24 measured levels of transition metals placed likewise, HSE06 was 0.18 eV off on average (13% of the gap). That passed our check. Against 9 measured levels in insulators, which are less surely assigned, HSE06 gave a value for 7, and was 0.54 eV off on average (8% of the insulator's calculated gap), mostly too low. That missed our marks, but beat predicting no change between like cases. Against 36 measured valence offsets at insulators, HSE06 was 0.73 eV off on average (36% of their size), mostly too low. That missed our marks, but beat predicting no change between like cases. HSE06's isotropic hyperfine couplings were a median of 22% from 9 measured ones. That missed our marks, but beat predicting no change between like cases."], "members": [{"member": "0%: a vacancy of O, 1.5 Å into the monoclinic HfO₂ from interface 1, monoclinic HfO₂(001) under amorphous SiO₂ (at O129, which was bonded to three Hf), from the valence edge of monoclinic HfO₂", "HSE06": 5.89, "HISS": 6.81, "TASK": 5.74, "r²SCAN": 5.03}, {"member": "100%: a vacancy of O, 1.5 Å into the monoclinic ZrO₂ from interface 1, monoclinic ZrO₂(001) under amorphous SiO₂ (at O129, which was bonded to three Zr), from the valence edge of monoclinic ZrO₂", "note": "In HSE06 these atoms have left their sites in the clean stack, by up to 1.8 Å: in charge +2, Zr47. The energies and levels of such a charge include that rearrangement. In charge +2 the atoms ended in different forms in HSE06 and r²SCAN, so part of their difference is one of structure.", "HSE06": 5.5, "HISS": 6.46, "TASK": 5.23, "r²SCAN": 4.67}], "agreement": {"margin": 0.05, "HISS against HSE06": {"on_each_member's_sign": {"agree": 2, "disagree": 0}, "on_each_pair's_order": {"agree": 1, "disagree": 0}, "mean_difference": 0.94, "mean_absolute_difference_as_percent_of_the_mean_size": 16.5, "mean_absolute_difference_in_changes_between_members_as_percent_of_their_mean_size": 10.3}, "TASK against HSE06": {"on_each_member's_sign": {"agree": 2, "disagree": 0}, "on_each_pair's_order": {"agree": 1, "disagree": 0}, "mean_difference": -0.21, "mean_absolute_difference_as_percent_of_the_mean_size": 3.7, "mean_absolute_difference_in_changes_between_members_as_percent_of_their_mean_size": 30.8}, "r²SCAN against HSE06": {"on_each_member's_sign": {"agree": 2, "disagree": 0}, "on_each_pair's_order": {"agree": 1, "disagree": 0}, "mean_difference": -0.845, "mean_absolute_difference_as_percent_of_the_mean_size": 14.8, "mean_absolute_difference_in_changes_between_members_as_percent_of_their_mean_size": 7.7}}}, {"quantity": "the formation energy of charge +2, in eV, with atoms exchanged with their elements and the Fermi level at the valence edge that each member names", "methods_and_checks": ["Plane-wave PAW DFT, with waves that fade out about a cutoff of 510 eV and end at 561, the one k-point (¼, ¼, ¼) and 0.01 eV of Gaussian smearing. The meta-GGA r²SCAN and the screened hybrid HSE06 each relaxed all the atoms, at a fixed lattice. Each cell is a periodic stack of 200 to 350 atoms or so, and a charge's images are corrected for in a model of layered dielectrics. Each charge has the lowest form that a search found near that site with the charge kept at the defect. Where a level lies outside the stack's gap, one of its charges is only metastable, and may lie several eV over a form that gives its carrier to the bands. A layer's band edges are calculated apart, in the same functional on a k-mesh, and lined up by the potential at its inner atoms. They are the bulk material's, and lack a thin layer's confinement, though a monolayer's are those of the lone sheet. A crystal's have r²SCAN's shift from spin–orbit coupling, which nothing else has, and a glass's lie in the tails of its bands. Against 10 measured levels of dangling bonds at Si and SiC under SiO₂, HSE06 was 0.58 eV off on average (28% of the gap). That failed our check, as it did no better between like cases than predicting no change. On Si its +1/0 levels were on average 0.31 eV too low (28%), and its 0/−1 levels 0.13 eV too high (12%). On SiC those of a C adatom over a second-layer C, which may not be the measured centre, were 2.01 eV too high (62%). Against 46 measured levels of main-group defects in bulk crystals, placed in the middle of such stacks' channels, HSE06 gave a value for 43, and was 0.13 eV off on average (7% of the gap). That missed our marks, but beat predicting no change between like cases. Against 24 measured levels of transition metals placed likewise, HSE06 was 0.18 eV off on average (13% of the gap). That passed our check. Against 9 measured levels in insulators, which are less surely assigned, HSE06 gave a value for 7, and was 0.54 eV off on average (8% of the insulator's calculated gap), mostly too low. That missed our marks, but beat predicting no change between like cases. Against 36 measured valence offsets at insulators, HSE06 was 0.73 eV off on average (36% of their size), mostly too low. That missed our marks, but beat predicting no change between like cases. HSE06's isotropic hyperfine couplings were a median of 22% from 9 measured ones. That missed our marks, but beat predicting no change between like cases."], "members": [{"member": "0%: a vacancy of O, 1.5 Å into the monoclinic HfO₂ from interface 1, monoclinic HfO₂(001) under amorphous SiO₂ (at O129, which was bonded to three Hf), from the valence edge of monoclinic HfO₂", "HSE06": -0.52, "HISS": -1.31, "r²SCAN": 1.26}, {"member": "100%: a vacancy of O, 1.5 Å into the monoclinic ZrO₂ from interface 1, monoclinic ZrO₂(001) under amorphous SiO₂ (at O129, which was bonded to three Zr), from the valence edge of monoclinic ZrO₂", "note": "In HSE06 these atoms have left their sites in the clean stack, by up to 1.8 Å: in charge +2, Zr47. The energies and levels of such a charge include that rearrangement. In charge +2 the atoms ended in different forms in HSE06 and r²SCAN, so part of their difference is one of structure.", "HSE06": -0.9, "HISS": -1.77, "r²SCAN": 0.86}], "agreement": {"margin": 0.05, "all methods": {"on_each_member's_sign": {"agree": 0, "disagree": 2}, "on_each_pair's_order": {"agree": 1, "disagree": 0}}, "HISS against HSE06": {"on_each_member's_sign": {"agree": 2, "disagree": 0}, "on_each_pair's_order": {"agree": 1, "disagree": 0}, "mean_difference": -0.83, "mean_absolute_difference_as_percent_of_the_mean_size": 116.9, "mean_absolute_difference_in_changes_between_members_as_percent_of_their_mean_size": 21.1}, "r²SCAN against HSE06": {"on_each_member's_sign": {"agree": 0, "disagree": 2}, "on_each_pair's_order": {"agree": 1, "disagree": 0}, "mean_difference": 1.77, "mean_absolute_difference_as_percent_of_the_mean_size": 249.3, "mean_absolute_difference_in_changes_between_members_as_percent_of_their_mean_size": 5.3}}}, {"quantity": "the formation energy of charge +1, in eV, with atoms exchanged with their elements and the Fermi level at the valence edge that each member names", "methods_and_checks": ["Plane-wave PAW DFT, with waves that fade out about a cutoff of 510 eV and end at 561, the one k-point (¼, ¼, ¼) and 0.01 eV of Gaussian smearing. The meta-GGA r²SCAN and the screened hybrid HSE06 each relaxed all the atoms, at a fixed lattice. Each cell is a periodic stack of 200 to 350 atoms or so, and a charge's images are corrected for in a model of layered dielectrics. Each charge has the lowest form that a search found near that site with the charge kept at the defect. Where a level lies outside the stack's gap, one of its charges is only metastable, and may lie several eV over a form that gives its carrier to the bands. A layer's band edges are calculated apart, in the same functional on a k-mesh, and lined up by the potential at its inner atoms. They are the bulk material's, and lack a thin layer's confinement, though a monolayer's are those of the lone sheet. A crystal's have r²SCAN's shift from spin–orbit coupling, which nothing else has, and a glass's lie in the tails of its bands. Against 10 measured levels of dangling bonds at Si and SiC under SiO₂, HSE06 was 0.58 eV off on average (28% of the gap). That failed our check, as it did no better between like cases than predicting no change. On Si its +1/0 levels were on average 0.31 eV too low (28%), and its 0/−1 levels 0.13 eV too high (12%). On SiC those of a C adatom over a second-layer C, which may not be the measured centre, were 2.01 eV too high (62%). Against 46 measured levels of main-group defects in bulk crystals, placed in the middle of such stacks' channels, HSE06 gave a value for 43, and was 0.13 eV off on average (7% of the gap). That missed our marks, but beat predicting no change between like cases. Against 24 measured levels of transition metals placed likewise, HSE06 was 0.18 eV off on average (13% of the gap). That passed our check. Against 9 measured levels in insulators, which are less surely assigned, HSE06 gave a value for 7, and was 0.54 eV off on average (8% of the insulator's calculated gap), mostly too low. That missed our marks, but beat predicting no change between like cases. Against 36 measured valence offsets at insulators, HSE06 was 0.73 eV off on average (36% of their size), mostly too low. That missed our marks, but beat predicting no change between like cases. HSE06's isotropic hyperfine couplings were a median of 22% from 9 measured ones. That missed our marks, but beat predicting no change between like cases."], "members": [{"member": "0%: a vacancy of O, 1.5 Å into the monoclinic HfO₂ from interface 1, monoclinic HfO₂(001) under amorphous SiO₂ (at O129, which was bonded to three Hf), from the valence edge of monoclinic HfO₂", "HSE06": 2.87, "HISS": 2.62, "r²SCAN": 3.85}, {"member": "100%: a vacancy of O, 1.5 Å into the monoclinic ZrO₂ from interface 1, monoclinic ZrO₂(001) under amorphous SiO₂ (at O129, which was bonded to three Zr), from the valence edge of monoclinic ZrO₂", "note": "In HSE06 these atoms have left their sites in the clean stack, by up to 1.8 Å: in charge +2, Zr47. The energies and levels of such a charge include that rearrangement. In charge +2 the atoms ended in different forms in HSE06 and r²SCAN, so part of their difference is one of structure.", "HSE06": 2.62, "HISS": 2.38, "r²SCAN": 3.51}], "agreement": {"margin": 0.05, "all methods": {"on_each_member's_sign": {"agree": 2, "disagree": 0}, "on_each_pair's_order": {"agree": 1, "disagree": 0}}, "HISS against HSE06": {"on_each_member's_sign": {"agree": 2, "disagree": 0}, "on_each_pair's_order": {"agree": 1, "disagree": 0}, "mean_difference": -0.245, "mean_absolute_difference_as_percent_of_the_mean_size": 8.9, "mean_absolute_difference_in_changes_between_members_as_percent_of_their_mean_size": 4.0}, "r²SCAN against HSE06": {"on_each_member's_sign": {"agree": 2, "disagree": 0}, "on_each_pair's_order": {"agree": 1, "disagree": 0}, "mean_difference": 0.935, "mean_absolute_difference_as_percent_of_the_mean_size": 34.1, "mean_absolute_difference_in_changes_between_members_as_percent_of_their_mean_size": 36.0}}}, {"quantity": "the formation energy of charge 0, in eV, with atoms exchanged with their elements", "methods_and_checks": ["Plane-wave PAW DFT, with waves that fade out about a cutoff of 510 eV and end at 561, the one k-point (¼, ¼, ¼) and 0.01 eV of Gaussian smearing. The meta-GGA r²SCAN and the screened hybrid HSE06 each relaxed all the atoms, at a fixed lattice. Each cell is a periodic stack of 200 to 350 atoms or so, and a charge's images are corrected for in a model of layered dielectrics. Each charge has the lowest form that a search found near that site with the charge kept at the defect. Where a level lies outside the stack's gap, one of its charges is only metastable, and may lie several eV over a form that gives its carrier to the bands. A layer's band edges are calculated apart, in the same functional on a k-mesh, and lined up by the potential at its inner atoms. They are the bulk material's, and lack a thin layer's confinement, though a monolayer's are those of the lone sheet. A crystal's have r²SCAN's shift from spin–orbit coupling, which nothing else has, and a glass's lie in the tails of its bands. Against 10 measured levels of dangling bonds at Si and SiC under SiO₂, HSE06 was 0.58 eV off on average (28% of the gap). That failed our check, as it did no better between like cases than predicting no change. On Si its +1/0 levels were on average 0.31 eV too low (28%), and its 0/−1 levels 0.13 eV too high (12%). On SiC those of a C adatom over a second-layer C, which may not be the measured centre, were 2.01 eV too high (62%). Against 46 measured levels of main-group defects in bulk crystals, placed in the middle of such stacks' channels, HSE06 gave a value for 43, and was 0.13 eV off on average (7% of the gap). That missed our marks, but beat predicting no change between like cases. Against 24 measured levels of transition metals placed likewise, HSE06 was 0.18 eV off on average (13% of the gap). That passed our check. Against 9 measured levels in insulators, which are less surely assigned, HSE06 gave a value for 7, and was 0.54 eV off on average (8% of the insulator's calculated gap), mostly too low. That missed our marks, but beat predicting no change between like cases. Against 36 measured valence offsets at insulators, HSE06 was 0.73 eV off on average (36% of their size), mostly too low. That missed our marks, but beat predicting no change between like cases. HSE06's isotropic hyperfine couplings were a median of 22% from 9 measured ones. That missed our marks, but beat predicting no change between like cases."], "members": [{"member": "0%: a vacancy of O, 1.5 Å into the monoclinic HfO₂ from interface 1, monoclinic HfO₂(001) under amorphous SiO₂ (at O129, which was bonded to three Hf), from the valence edge of monoclinic HfO₂", "HSE06": 6.85, "HISS": 7.22, "r²SCAN": 7.12}, {"member": "100%: a vacancy of O, 1.5 Å into the monoclinic ZrO₂ from interface 1, monoclinic ZrO₂(001) under amorphous SiO₂ (at O129, which was bonded to three Zr), from the valence edge of monoclinic ZrO₂", "note": "In HSE06 these atoms have left their sites in the clean stack, by up to 1.8 Å: in charge +2, Zr47. The energies and levels of such a charge include that rearrangement. In charge +2 the atoms ended in different forms in HSE06 and r²SCAN, so part of their difference is one of structure.", "HSE06": 6.63, "HISS": 7.01, "r²SCAN": 6.81}], "agreement": {"margin": 0.05, "all methods": {"on_each_member's_sign": {"agree": 2, "disagree": 0}, "on_each_pair's_order": {"agree": 1, "disagree": 0}}, "HISS against HSE06": {"on_each_member's_sign": {"agree": 2, "disagree": 0}, "on_each_pair's_order": {"agree": 1, "disagree": 0}, "mean_difference": 0.375, "mean_absolute_difference_as_percent_of_the_mean_size": 5.6, "mean_absolute_difference_in_changes_between_members_as_percent_of_their_mean_size": 4.5}, "r²SCAN against HSE06": {"on_each_member's_sign": {"agree": 2, "disagree": 0}, "on_each_pair's_order": {"agree": 1, "disagree": 0}, "mean_difference": 0.225, "mean_absolute_difference_as_percent_of_the_mean_size": 3.3, "mean_absolute_difference_in_changes_between_members_as_percent_of_their_mean_size": 40.9}}}, {"quantity": "the formation energy of charge −1, in eV, with atoms exchanged with their elements and the Fermi level at the valence edge that each member names", "methods_and_checks": ["Plane-wave PAW DFT, with waves that fade out about a cutoff of 510 eV and end at 561, the one k-point (¼, ¼, ¼) and 0.01 eV of Gaussian smearing. The meta-GGA r²SCAN and the screened hybrid HSE06 each relaxed all the atoms, at a fixed lattice. Each cell is a periodic stack of 200 to 350 atoms or so, and a charge's images are corrected for in a model of layered dielectrics. Each charge has the lowest form that a search found near that site with the charge kept at the defect. Where a level lies outside the stack's gap, one of its charges is only metastable, and may lie several eV over a form that gives its carrier to the bands. A layer's band edges are calculated apart, in the same functional on a k-mesh, and lined up by the potential at its inner atoms. They are the bulk material's, and lack a thin layer's confinement, though a monolayer's are those of the lone sheet. A crystal's have r²SCAN's shift from spin–orbit coupling, which nothing else has, and a glass's lie in the tails of its bands. Against 10 measured levels of dangling bonds at Si and SiC under SiO₂, HSE06 was 0.58 eV off on average (28% of the gap). That failed our check, as it did no better between like cases than predicting no change. On Si its +1/0 levels were on average 0.31 eV too low (28%), and its 0/−1 levels 0.13 eV too high (12%). On SiC those of a C adatom over a second-layer C, which may not be the measured centre, were 2.01 eV too high (62%). Against 46 measured levels of main-group defects in bulk crystals, placed in the middle of such stacks' channels, HSE06 gave a value for 43, and was 0.13 eV off on average (7% of the gap). That missed our marks, but beat predicting no change between like cases. Against 24 measured levels of transition metals placed likewise, HSE06 was 0.18 eV off on average (13% of the gap). That passed our check. Against 9 measured levels in insulators, which are less surely assigned, HSE06 gave a value for 7, and was 0.54 eV off on average (8% of the insulator's calculated gap), mostly too low. That missed our marks, but beat predicting no change between like cases. Against 36 measured valence offsets at insulators, HSE06 was 0.73 eV off on average (36% of their size), mostly too low. That missed our marks, but beat predicting no change between like cases. HSE06's isotropic hyperfine couplings were a median of 22% from 9 measured ones. That missed our marks, but beat predicting no change between like cases."], "members": [{"member": "0%: a vacancy of O, 1.5 Å into the monoclinic HfO₂ from interface 1, monoclinic HfO₂(001) under amorphous SiO₂ (at O129, which was bonded to three Hf), from the valence edge of monoclinic HfO₂", "HSE06": 12.28, "HISS": 13.31, "r²SCAN": 11.73}, {"member": "100%: a vacancy of O, 1.5 Å into the monoclinic ZrO₂ from interface 1, monoclinic ZrO₂(001) under amorphous SiO₂ (at O129, which was bonded to three Zr), from the valence edge of monoclinic ZrO₂", "note": "In HSE06 these atoms have left their sites in the clean stack, by up to 1.8 Å: in charge +2, Zr47. The energies and levels of such a charge include that rearrangement. In charge +2 the atoms ended in different forms in HSE06 and r²SCAN, so part of their difference is one of structure.", "HSE06": 11.53, "HISS": 12.51, "r²SCAN": 10.98}], "agreement": {"margin": 0.05, "all methods": {"on_each_member's_sign": {"agree": 2, "disagree": 0}, "on_each_pair's_order": {"agree": 1, "disagree": 0}}, "HISS against HSE06": {"on_each_member's_sign": {"agree": 2, "disagree": 0}, "on_each_pair's_order": {"agree": 1, "disagree": 0}, "mean_difference": 1.01, "mean_absolute_difference_as_percent_of_the_mean_size": 8.4, "mean_absolute_difference_in_changes_between_members_as_percent_of_their_mean_size": 6.7}, "r²SCAN against HSE06": {"on_each_member's_sign": {"agree": 2, "disagree": 0}, "on_each_pair's_order": {"agree": 1, "disagree": 0}, "mean_difference": -0.55, "mean_absolute_difference_as_percent_of_the_mean_size": 4.6, "mean_absolute_difference_in_changes_between_members_as_percent_of_their_mean_size": 0.0}}}, {"quantity": "the formation energy of charge −2, in eV, with atoms exchanged with their elements and the Fermi level at the valence edge that each member names", "methods_and_checks": ["Plane-wave PAW DFT, with waves that fade out about a cutoff of 510 eV and end at 561, the one k-point (¼, ¼, ¼) and 0.01 eV of Gaussian smearing. The meta-GGA r²SCAN and the screened hybrid HSE06 each relaxed all the atoms, at a fixed lattice. Each cell is a periodic stack of 200 to 350 atoms or so, and a charge's images are corrected for in a model of layered dielectrics. Each charge has the lowest form that a search found near that site with the charge kept at the defect. Where a level lies outside the stack's gap, one of its charges is only metastable, and may lie several eV over a form that gives its carrier to the bands. A layer's band edges are calculated apart, in the same functional on a k-mesh, and lined up by the potential at its inner atoms. They are the bulk material's, and lack a thin layer's confinement, though a monolayer's are those of the lone sheet. A crystal's have r²SCAN's shift from spin–orbit coupling, which nothing else has, and a glass's lie in the tails of its bands. Against 10 measured levels of dangling bonds at Si and SiC under SiO₂, HSE06 was 0.58 eV off on average (28% of the gap). That failed our check, as it did no better between like cases than predicting no change. On Si its +1/0 levels were on average 0.31 eV too low (28%), and its 0/−1 levels 0.13 eV too high (12%). On SiC those of a C adatom over a second-layer C, which may not be the measured centre, were 2.01 eV too high (62%). Against 46 measured levels of main-group defects in bulk crystals, placed in the middle of such stacks' channels, HSE06 gave a value for 43, and was 0.13 eV off on average (7% of the gap). That missed our marks, but beat predicting no change between like cases. Against 24 measured levels of transition metals placed likewise, HSE06 was 0.18 eV off on average (13% of the gap). That passed our check. Against 9 measured levels in insulators, which are less surely assigned, HSE06 gave a value for 7, and was 0.54 eV off on average (8% of the insulator's calculated gap), mostly too low. That missed our marks, but beat predicting no change between like cases. Against 36 measured valence offsets at insulators, HSE06 was 0.73 eV off on average (36% of their size), mostly too low. That missed our marks, but beat predicting no change between like cases. HSE06's isotropic hyperfine couplings were a median of 22% from 9 measured ones. That missed our marks, but beat predicting no change between like cases."], "members": [{"member": "0%: a vacancy of O, 1.5 Å into the monoclinic HfO₂ from interface 1, monoclinic HfO₂(001) under amorphous SiO₂ (at O129, which was bonded to three Hf), from the valence edge of monoclinic HfO₂", "HSE06": 18.18, "HISS": 20.12, "r²SCAN": 16.77}, {"member": "100%: a vacancy of O, 1.5 Å into the monoclinic ZrO₂ from interface 1, monoclinic ZrO₂(001) under amorphous SiO₂ (at O129, which was bonded to three Zr), from the valence edge of monoclinic ZrO₂", "note": "In HSE06 these atoms have left their sites in the clean stack, by up to 1.8 Å: in charge +2, Zr47. The energies and levels of such a charge include that rearrangement. In charge +2 the atoms ended in different forms in HSE06 and r²SCAN, so part of their difference is one of structure.", "HSE06": 17.03, "HISS": 18.97, "r²SCAN": 15.66}], "agreement": {"margin": 0.05, "all methods": {"on_each_member's_sign": {"agree": 2, "disagree": 0}, "on_each_pair's_order": {"agree": 1, "disagree": 0}}, "HISS against HSE06": {"on_each_member's_sign": {"agree": 2, "disagree": 0}, "on_each_pair's_order": {"agree": 1, "disagree": 0}, "mean_difference": 1.94, "mean_absolute_difference_as_percent_of_the_mean_size": 11.0, "mean_absolute_difference_in_changes_between_members_as_percent_of_their_mean_size": 0.0}, "r²SCAN against HSE06": {"on_each_member's_sign": {"agree": 2, "disagree": 0}, "on_each_pair's_order": {"agree": 1, "disagree": 0}, "mean_difference": -1.39, "mean_absolute_difference_as_percent_of_the_mean_size": 7.9, "mean_absolute_difference_in_changes_between_members_as_percent_of_their_mean_size": 3.5}}}]}